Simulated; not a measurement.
{"formula": "C10H22O2Sn", "space_group": "P-1", "property": "Bader charges", "method": {"name": "r²SCAN+rVV10, with Bader's analysis of the density", "program": "our DFT code", "known_error": "In our tests on over 100 crystals, our DFT code's and VASP's mean charges of an element differed by 0.01 e in the median, and by about 0.3 e at most, in perchlorates, where our DFT code's match a calculation with all the electrons."}, "notes": ["Sites are numbered by element in the order of the structure's list, and are given only where an element's atoms differ by 0.05 e or more.", "A Bader charge is not an oxidation state: in a salt it's usually smaller, and in an alloy it also counts how the atoms share the space.", "Our own script averages the atoms' charges, and gives any maximum of the density on a bond between two like atoms of a non-metal or metalloid to those atoms.", "The values leave out spin–orbit coupling.", "The remaining notes are on the crystal's structure and ground state.", "The gap in r²SCAN+rVV10 is typically 20 to 30% too narrow, by our tests."], "structure": {"cell": {"a": 6.07, "b": 9.339, "c": 10.991, "alpha": 73.75, "beta": 81.71, "gamma": 84.14}, "sites": [["Sn", "2i", 0.2408, 0.105, 0.4725], ["H", "2i", 0.0025, 0.1338, 0.0061], ["H", "2i", -0.0006, 0.9961, 0.8424], ["H", "2i", 0.1457, 0.5966, 1.0056], ["H", "2i", 0.1554, 0.7147, 0.6562], ["H", "2i", 0.1904, 0.5341, 0.8659], ["H", "2i", 0.2025, 0.6037, 0.3109], ["H", "2i", 0.1916, 0.8148, 0.3971], ["H", "2i", 0.194, 0.3581, 0.196], ["H", "2i", 0.1894, 0.1785, 0.72], ["H", "2i", 0.243, 0.3074, 0.0505], ["H", "2i", 0.189, 0.3263, 0.7908], ["H", "2i", 0.2539, 0.9134, 0.8986], ["H", "2i", 0.251, 0.8483, 0.1532], ["H", "2i", 0.2217, 0.3636, 0.6223], ["H", "2i", 0.2809, 0.1711, 0.195], ["H", "2i", 0.3446, 0.8262, 0.6911], ["H", "2i", 0.3804, 0.6511, 0.8923], ["H", "2i", 0.429, 0.5085, 0.392], ["H", "2i", 0.4003, 0.7132, 0.4901], ["H", "2i", 0.4477, 0.5464, 0.2243], ["H", "2i", 0.4637, 0.9627, 0.1564], ["H", "2i", 0.5239, 0.8159, 0.0817], ["C", "2i", 0.0666, 0.7672, 0.8356], ["C", "2i", 0.0808, 0.8933, 0.8961], ["C", "2i", 0.1667, 0.8102, 0.695], ["C", "2i", 0.1767, 0.2696, 0.1513], ["C", "2i", 0.204, 0.6291, 0.9036], ["C", "2i", 0.2649, 0.2831, 0.7104], ["C", "2i", 0.3846, 0.5913, 0.3053], ["C", "2i", 0.3724, 0.8007, 0.4019], ["C", "2i", 0.4274, 0.8486, 0.1628], ["C", "2i", 0.4824, 0.7414, 0.2889], ["O", "2i", 0.0624, 0.941, 0.6181], ["O", "2i", 0.4508, 0.937, 0.4072]], "relaxed_in": "r²SCAN+rVV10", "starting_structure": "a measured one from the Crystallography Open Database"}, "values": {"mean_charges_e": {"Sn": 1.42, "H": 0.0, "C": 0.11, "O": -1.23}, "charges_of_unlike_sites_e": {"C1": 0.1, "C2": -0.02, "C3": 0.51, "C4": -0.03, "C5": -0.02, "C6": -0.03, "C7": -0.03, "C8": 0.51, "C9": -0.02, "C10": 0.1}, "mean_basin_volumes_Å3": {"Sn": 24.7, "H": 7.0, "C": 8.3, "O": 13.2}}, "ground_state": {"method": "r²SCAN+rVV10", "program": "our DFT code", "energy_above_hull_meV_per_atom": 85, "magnetic_order": "none"}, "notes_on_the_results": {"notes": ["The basins leave out 2% of the cell, where the density is under 0.001 electrons per bohr³.", "The remaining notes are on the crystal's structure and ground state.", "Its volume ends 5% smaller than in the measured structure from which it began. The calculation leaves out thermal and zero-point expansion."]}, "run_times": {"this_property": ["Our DFT code, r²SCAN+rVV10 single point with Bader charges (70 atoms, 72 k-points): 29 s on 16 vCPUs (AMD EPYC)."]}}